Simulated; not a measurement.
{"formula": "Mg2AgZn", "space_group": "P4/mmm", "property": "plasma frequency and Fermi velocity", "method": {"name": "r²SCAN", "program": "The DFT code and BoltzTraP2 26.3.1", "known_error": "In our tests on 28 metals, its plasma frequencies missed the measured ones by 13% in the median and were mostly too high, most of all in the magnets Fe and FeSn, at 1.7 and 2.6 times the measured."}, "notes": ["BoltzTraP2 interpolated the bands from 1110 irreducible k-points. The sums over the Fermi surface are at 300 K, without spin–orbit coupling. The plasma frequency is Drude's, unscreened. All electrons are taken to have one mean free path λ, which isn't calculated. Correlations that make electrons heavier are left out."], "structure": {"cell": {"a": 4.645, "c": 3.279}, "sites": [["Mg", "2e", 0, 0.5, 0.5], ["Ag", "1a", 0, 0, 0], ["Zn", "1c", 0.5, 0.5, 0]], "relaxed_in": "r²SCAN", "starting_structure": "a calculated one from the Alexandria database"}, "values": {"plasma_frequency_eV": 8.01, "rms_fermi_velocity_1e5_m_per_s": 12.8, "resistivity_times_mean_free_path_1e-16_ohm_m2": 10.1, "lowest_plasma_frequency_eV": 7.82, "highest_plasma_frequency_eV": 8.1, "resistivity_times_mean_free_path_along_best_axis_1e-16_ohm_m2": 9.84, "resistivity_times_mean_free_path_along_worst_axis_1e-16_ohm_m2": 10.6}, "ground_state": {"method": "r²SCAN", "program": "dft", "energy_above_hull_meV_per_atom": 32, "magnetic_order": "none"}, "notes_on_the_results": {"notes": ["The plasma frequency is 8.10 eV in the ab plane and 7.82 along c, with a root mean square of 8.01. On their own k-mesh, these sums have 0.26 states per eV and atom at the Fermi level.", "The resistivity times λ is 9.84 × 10⁻¹⁶ Ω m² in the ab plane and 10.6 along c, with a harmonic mean of 10.1.", "The remaining notes are on the crystal's structure and ground state.", "The crystal's relaxation began in space group Cmmm with 4 atoms in the primitive cell, and ended within 0.03 Å of the higher symmetry of space group P4/mmm."]}, "run_times": {"this_property": ["r²SCAN single point with band energies, 4 runs (4 atoms, 600 k-points): from 8 s to 12 s (both of those: bands at 320 k-points) on 4 vCPUs, summing to 42 s.", "r²SCAN single point with band energies (4 atoms, 600 k-points, bands at 1,110 k-points): 9 s on 16 vCPUs (AMD EPYC).", "BoltzTraP2, band interpolation and Boltzmann transport, 3 runs (4 atoms, 4 bands): from 7 s (172 irreducible k-points) to 11 s (1,110 irreducible k-points) on 4 vCPUs (AMD EPYC), summing to 26 s.", "Together these used 6.9 vCPU-minutes."]}}